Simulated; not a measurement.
{"formula": "Nb3Mo4Cr", "space_group": "P4/mmm", "property": "optical response and colour of a metal", "method": {"name": "r²SCAN", "program": "dft", "known_error": "In our tests on 21 metals, its reflectance near 633 nm missed the measured one by 4 percentage points in the median, but by 19 to 28 in copper, TiN and AuAl₂, and in an earlier test by 38 in VN."}, "notes": ["The spectrum is that of independent particles, without local fields or spin–orbit coupling. The free electrons' damping isn't calculated, but taken as 0.1 eV. The transitions between bands are smeared by 0.1 eV, and their lifetimes, which would smooth peaks and dips, are left out.", "A reflectance is a flat surface's at normal incidence, and the colour is that of its mirror reflection in daylight. They and ε are means over polarisations. The film is free-standing and has that mean ε, and the sunlight is AM1.5G. The sphere is far smaller than the wavelength, and a value for a range is a mean over photon energy.", "The lowest plasmon is taken as the first energy at which ε₁ rises through zero with an ε₂ under 2, or under 5 if that zero is sharp. The strongest peak of energy loss can lie far higher. Over 8 eV ε₁ often grazes zero, so the plasmon can be many eV wide, and another zero could have counted. Its energy hasn't been tested against measurement.", "The remaining notes are on the crystal's structure and ground state.", "r²SCAN puts the magnetic metals Cr, Fe and Co too low in energy beside many of their compounds, so one that has been made can seem unstable, most of all where that element is among its competing phases."], "structure": {"cell": {"a": 3.168, "c": 12.699}, "sites": [["Nb", "1a", 0, 0, 0], ["Nb", "2g", 0, 0, 0.2555], ["Mo", "2h", 0.5, 0.5, 0.1291], ["Mo", "2h", 0.5, 0.5, 0.3855], ["Cr", "1b", 0, 0, 0.5]], "relaxed_in": "r²SCAN", "starting_structure": "a calculated one from the Alexandria database"}, "values": {"unscreened_plasma_energy_of_free_electrons_eV": 6.99, "least_unscreened_plasma_energy_over_polarisations_eV": 6.13, "polarisation_of_plasmon_and_onset": "across c", "lowest_plasmon_eV": 11.19, "interband_onset_eV": null, "reflectance_percent": {"450 nm": 58, "550 nm": 62, "633 nm": 64, "650 nm": 65}, "permittivity_at_633_nm": {"ε1": -6.7, "ε2": 30}, "interband_ε2": {"0.5 eV": 65, "0.75 eV": 40, "1 eV": 37, "1.25 eV": 37, "1.5 eV": 37, "2 eV": 29, "3 eV": 20, "5 eV": 17}, "plasmonic_quality_−ε1/ε2_at_633_nm": 0.22, "colour_CIELAB": {"L*": 83, "a*": 1, "b*": 3, "C*": 4}, "sunlight_absorbed_by_an_opaque_piece_percent": 32, "daylight_through_a_10_nm_film_percent": 15, "width_of_hyperbolic_range_eV": 0.0, "absorption_of_a_small_sphere_in_water_um2_per_um3": {"400 to 700 nm": 11, "700 to 1350 nm": 3.5}, "mean_interband_ε2_from_800_to_2500_nm": 40}, "ground_state": {"method": "r²SCAN", "program": "dft", "energy_above_hull_meV_per_atom": 103, "magnetic_order": "none"}, "notes_on_the_results": {"notes": ["The free electrons' plasma energy is 6.99 eV (7.4 across c and 6.1 along c). The plasmon is given for light polarised across c, where the crystal conducts best. That polarisation's ε₁ first rises through zero at 3.43 eV, but with an ε₂ of 18 that is too damped to count as a plasmon. The lowest zero that is sharp, or has little loss, is the plasmon at 11.19 eV.", "Up to 8 eV, the mean ε₂ of the transitions between bands has a local peak of 24 at 4.1 eV. For light polarised across c, the ε₂ of the transitions between bands is already over 1 at 0.3 eV, the lowest energy that is looked at, so no onset is given. A clear window, in which it stays under 1 just above the plasmon, is looked for only where the plasmon lies under 5 eV.", "At 633 nm, depending on the polarisation, it reflects 63% across c and 66% along c, a contrast of 3 points.", "The absorption of a small sphere of it in water has no strong, clear peak between 0.5 and 5 eV, but rises to 28 μm² per μm³ by 5 eV. The sphere's plasmon needs ε₁ near −3.5 and a small ε₂."]}, "run_times": {"this_property": ["r²SCAN single point with independent-particle optics (8 atoms, 484 k-points, 242-point k-mesh for the optics, 135 bands, k·p interpolation between the k-points): 2.0 min on 4 vCPUs (AMD EPYC)."]}}